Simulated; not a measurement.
{"formula": "Ni4PdAlP", "space_group": "P4/mmm", "property": "plasma frequency and Fermi velocity", "method": {"name": "r²SCAN", "program": "The DFT code and BoltzTraP2 26.3.1", "known_error": "In our tests on 28 metals, its plasma frequencies missed the measured ones by 13% in the median and were mostly too high, most of all in the magnets Fe and FeSn, at 1.7 and 2.6 times the measured."}, "notes": ["BoltzTraP2 interpolated the bands from 220 irreducible k-points. The sums over the Fermi surface are at 300 K, without spin–orbit coupling. The plasma frequency is Drude's, unscreened. All electrons are taken to have one mean free path λ, which isn't calculated. Correlations that make electrons heavier are left out."], "structure": {"cell": {"a": 3.617, "c": 6.359}, "sites": [["Ni", "4i", 0, 0.5, 0.298], ["Pd", "1a", 0, 0, 0], ["Al", "1c", 0.5, 0.5, 0], ["P", "1b", 0, 0, 0.5]], "relaxed_in": "r²SCAN", "starting_structure": "a calculated one from the Open Quantum Materials Database"}, "values": {"plasma_frequency_eV": 3.17, "rms_fermi_velocity_1e5_m_per_s": 5.43, "resistivity_times_mean_free_path_1e-16_ohm_m2": 28.4, "lowest_plasma_frequency_eV": 2.96, "highest_plasma_frequency_eV": 3.56, "resistivity_times_mean_free_path_along_best_axis_1e-16_ohm_m2": 21.5, "resistivity_times_mean_free_path_along_worst_axis_1e-16_ohm_m2": 33.8}, "ground_state": {"method": "r²SCAN", "program": "dft", "energy_above_hull_meV_per_atom": 0, "magnetic_order": "none"}, "notes_on_the_results": {"notes": ["The plasma frequency is 2.96 eV in the ab plane and 3.56 along c, with a root mean square of 3.17. On their own k-mesh, these sums have 0.15 states per eV and atom at the Fermi level.", "The resistivity times λ is 33.8 × 10⁻¹⁶ Ω m² in the ab plane and 21.5 along c, with a harmonic mean of 28.4."]}, "run_times": {"this_property": ["r²SCAN single point with band energies, 3 runs (7 atoms, 512 k-points): from 13 s (bands at 90 k-points) to 22 s (bands at 320 k-points) on 4 vCPUs (AMD EPYC), summing to 51 s.", "BoltzTraP2, band interpolation and Boltzmann transport, 2 runs (7 atoms): 7 s (7 bands, 90 irreducible k-points) and 8 s (8 bands, 220 irreducible k-points) on 4 vCPUs (AMD EPYC).", "Together these used 4.4 vCPU-minutes."]}}